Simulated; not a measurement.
{"formula": "ScPO4", "space_group": "I4_1/amd", "property": "the optical frequencies, with the atoms that move in each", "method": {"name": "lattice dynamics at Γ, starting from the crystal as relaxed in SCAN", "program": "VASP 6.6.1", "run_in": "SCAN", "as_run": ["VASP calculated the vibrations at Γ from displacements in SCAN, for the relaxed crystal."], "in_general": "The harmonic frequencies at the zone centre of the primitive cell are calculated in the ground state's own method and magnetic order, for a metal or an insulator. They leave out the longitudinal shift, anharmonicity and the rest of the zone, so they can't show that a crystal is stable. Against 15 or more crystals' measurements, r²SCAN's and HSE06's highest frequency was typically 2 or 3% off, more if soft. Our DFT code gives the force constants, or VASP the forces on displaced atoms, from which our own scripts take them. The scripts impose the crystal's symmetry and the acoustic sum rule, and find the modes."}, "notes": ["VASP calculated the vibrations at Γ from displacements in SCAN, for the relaxed crystal."], "values": {"lowest_optical_vibration_at_Γ_in_cm⁻¹": 123, "highest_vibration_at_Γ_without_the_longitudinal_shift_in_cm⁻¹": 1085}, "structure": {"origin_choice": 2, "cell": {"a": 6.582, "c": 5.78}, "sites": [["Sc", "4a", 0, 0.75, 0.125], ["P", "4b", 0, 0.25, 0.375], ["O", "16h", 0, 0.0702, 0.2061]], "relaxed_in": "SCAN", "starting_structure": "a measured one from the Crystallography Open Database"}, "notes_on_the_results": {"notes": ["Optical vibrations at Γ in cm⁻¹, each with the element that has the largest share of its kinetic energy: 123 (100% O), 185 (×2, 86% O), 235 (×2, 51% Sc), 243 (86% Sc), 261 (100% O), 275 (×2, 64% Sc), 319 (100% O), 328 (×2, 46% O), 331 (60% Sc), 350 (63% O), 357 (×2, 96% O), 429 (100% O), 479 (100% O), 501 (×2, 70% O), 567 (100% O), 586 (×2, 76% O), 645 (59% O), 666 (69% O), 990 (×2, 59% O), 1000 (100% O), 1023 (100% O), 1037 (×2, 60% O), 1076 (56% O), 1085 (62% O). In a polar crystal these are the transverse frequencies.", "Each element's frequency in cm⁻¹, if one of its atoms moved in every primitive cell, all in step, with the other atoms held, as a root mean square over sites and directions: Sc 281, P 735 and O 607. The root mean square of all the frequencies at Γ, with the three acoustic ones as zero, is 590 cm⁻¹."]}, "run_times": {"this_calculation": ["VASP, SCAN forces in one displaced cell for Γ phonons, 12 runs (12 atoms, 72 k-points): 50 s to 2.3 min each on 16 vCPUs, summing to 17 min."]}}